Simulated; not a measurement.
{"formula": "La2Mg4PdCu", "space_group": "Amm2", "property": "relaxed structure and formation energy", "method": {"name": "r²SCAN", "program": "our DFT code", "known_error": "On alloys and other crystals with few anions or none in our tests, it missed measured formation enthalpies by 0.05 eV per atom and volumes by 1.5% on average. Its competing phases and elements may have used one too. Put on one zero, their energies agreed within 0.13 meV per atom in nine of ten, but about one magnetic run in fifty ended in another state."}, "notes": ["A learned potential took the relaxation's first steps, and DFT finished it. No distortion of lower symmetry was looked for, except any that an order of spins or orbitals brings, so the crystal may be unstable against one.", "The hull is built from a list of measured and predicted phases of these elements, in the same method. Most of those were relaxed by a learned potential and then loosely by DFT, which in a few left the potential's cell as it was.", "In our tests the cohesive energies of 22 transition metals missed by 0.4 eV per atom on average, and a compound carries its elements' errors in proportion.", "The states at the Fermi level are averaged over about 0.1 eV.", "A label such as La1 counts that element's sites, in the structure's order.", "Our list of phases has no other structure of this formula, so none was compared."], "structure": {"cell": {"a": 8.254, "b": 4.426, "c": 10.346}, "sites": [["La", "2a", 0, 0, 0], ["La", "2b", 0.5, 0, 0.1137], ["Mg", "4c", 0.1962, 0, 0.7121], ["Mg", "4c", 0.3056, 0, 0.4031], ["Pd", "2a", 0, 0, 0.28], ["Cu", "2b", 0.5, 0, 0.827]], "relaxed_in": "r²SCAN", "before_relaxation": {"source": "a calculated one from the Open Quantum Materials Database", "space_group": "Amm2", "cell": {"a": 8.286, "b": 4.37, "c": 10.425}, "sites": [["La", "2a", 0, 0, 0], ["La", "2b", 0.5, 0, 0.1176], ["Mg", "4c", 0.1957, 0, 0.7107], ["Mg", "4c", 0.3052, 0, 0.4069], ["Pd", "2a", 0, 0, 0.2839], ["Cu", "2b", 0.5, 0, 0.8299]]}}, "values": {"formation_energy_eV_per_atom": -0.357, "energy_above_hull_meV_per_atom": 0, "cohesive_energy_eV_per_atom": 3.19, "band_gap_eV": 0.0, "states_at_fermi_level_per_eV_per_atom": 0.48, "unenhanced_sommerfeld_coefficient_mJ_per_K2_per_mol_of_atoms": 1.14, "density_g_per_cm3": 4.79, "volume_Å3_per_atom": 23.62, "magnetic_order": "none", "dimensions_of_bonding": 3, "is_polar": true, "nearest_neighbours_Å": {"Mg–Cu": 2.78, "Mg–Pd": 2.83, "La–Pd": 2.9, "La–Cu": 2.97}, "neighbours": {"La1": "3 Pd (1 at 2.90 and 2 at 3.17 Å) and 10 Mg (2 at 3.39, 4 at 3.50 and 4 at 3.51 Å)", "La2": "3 Cu (1 at 2.97 and 2 at 3.13 Å) and 10 Mg (2 at 3.40 and 8 at 3.50 Å)", "Mg1": "1 Cu at 2.78 Å, 2 Pd at 2.83 Å, 4 Mg (2 at 3.10, 1 at 3.24 and 1 at 3.32 Å) and 5 La (1 at 3.39, 2 at 3.50 and 2 at 3.51 Å)", "Mg2": "1 Pd at 2.83 Å, 2 Cu at 2.84 Å, 4 Mg (2 at 3.10, 1 at 3.21 and 1 at 3.32 Å) and 5 La (1 at 3.40 and 4 at 3.50 Å)", "Pd": "6 Mg at 2.83 Å and 3 La (1 at 2.90 and 2 at 3.17 Å)", "Cu": "6 Mg (2 at 2.78 and 4 at 2.84 Å) and 3 La (1 at 2.97 and 2 at 3.13 Å)"}, "lowest_mixture_of_other_formulas": [{"formula": "LaMg2Cu", "space_group": "Cmcm", "share_of_atoms": 0.5, "formation_energy_eV_per_atom": -0.171, "structure_is_from": "OQMD"}, {"formula": "LaMg2Pd", "space_group": "Cmcm", "share_of_atoms": 0.5, "formation_energy_eV_per_atom": -0.54, "structure_is_from": "the Materials Project"}], "energy_above_that_mixture_meV_per_atom": -2}, "repeats": [{"of": "relaxation and ground state", "report": ["VASP relaxed La₂Mg₄PdCu again in r²SCAN, from our DFT code's structure but with its own starting spins, with VASP's own PAW files and energies of the elements. Our DFT code's values are in brackets.", "It has space group Amm2, with a = 8.230 Å (8.254 Å), b = 4.422 Å (4.426 Å), c = 10.356 Å (10.346 Å), and no atom shifted by more than 0.007 Å within the cell.", "Formation energy: −0.362 eV per atom (−0.357).", "Volume: 23.56 Å³ per atom (23.62).", "Gap: 0.00 eV (0.00)."], "run_times": {"this_calculation": ["The learned potential PET-OMat, finite-difference Hessian to precondition DFT's relaxation, 2 runs (8 atoms): 9 to 10 s each on 4 vCPUs."]}}], "notes_on_the_results": {"notes": ["The formation energy is relative to double hcp La, hcp Mg, fcc Pd (ferromagnetic in r²SCAN, unlike the real metal; the moments lower that metal by about 10 meV per Pd atom) and fcc Cu.", "The relaxed crystal is itself among the listed phases, one from OQMD.", "No lower state came from starting with parallel or opposed spins."]}, "run_times": {"relaxation_and_ground_state": ["The learned potential PET-MAD, first guess at the structure, which DFT may not use (8 atoms): 10 s on 4 vCPUs (Intel Xeon).", "Our DFT code, r²SCAN single point, 8 runs (8 atoms): from 14 s (256 k-points, light settings) to 40 s (480 k-points) on 4 vCPUs (AMD EPYC), summing to 3.8 min.", "Our DFT code, r²SCAN single point, 4 runs (16 atoms, spin-polarised, light settings): from 26 s (120 k-points) to 36 s (128 k-points) on 16 vCPUs (AMD EPYC), summing to 2.1 min.", "Our DFT code, r²SCAN relaxation, 2 runs (8 atoms): 16 s (480 k-points, 4 steps) and 18 s (240 k-points, 5 steps) on 16 vCPUs (AMD EPYC).", "Our DFT code, r²SCAN single point with band energies (8 atoms, 240 k-points, bands at 222 k-points): 18 s on 16 vCPUs (AMD EPYC).", "Together these used 63 vCPU-minutes."]}}